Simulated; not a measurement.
{"formula": "Ge", "crystal": "Ge", "space_group": "Fd-3m", "property": "how much a point defect lowers the lattice thermal conductivity", "of": {"defect": "Fe between the atoms", "charge": 1, "unpaired_electrons": 3, "masses_amu": {"Fe": 55.8}, "1e20_per_cm3_as_percent_of_the_atoms": 0.23}, "series": ["Defects between the atoms in Ge, at a charge of +1, as scatterers of heat", "Fe between the atoms in Ge, at each charge, as a scatterer of heat", "Fe between the atoms in different crystals, at a charge of +1, as a scatterer of heat"], "method": {"programs": "VASP 6.6.1 for the forces, phono3py 4.13 for three-phonon scattering and the Boltzmann equation, FourPhonon 1.3 for four-phonon scattering, and our own scripts for the sum over the three lowest branches, isotope scattering (by Tamura's formula), relaxations, force constants and T-matrix", "steps": ["The defect's spin and starting structure were taken from a separate search of ours in VASP, among several structures. By that search's energies in r²SCAN, set against HSE06's band edges, this is its stable charge for Fermi levels from 0 to 0.46 eV above the valence-band top, in a gap of 0.76 eV.", "It was relaxed in r²SCAN in supercells of 64 and 216 sites, and from r²SCAN's structure in HSE06 and in PBEsol in 64, each at that method's own lattice constants, in a uniform background charge, with its spin held. Since one k-point can distort a defect in the small supercell, r²SCAN relaxed it there with 4 symmetric ones, and the force that one alone then leaves was taken out of the other two methods' relaxations. Its distances and stretching constants are given for the large supercell in r²SCAN, and for the small one in the other two. ", "In each of those, force constants were calculated for the guest and its first neighbours, and for any far-moved or spin-bearing atoms and their neighbours, by moves of ±0.02 Å, with symmetry used for equivalent atoms. HSE06 and PBEsol take the change from the small supercell to the large one from r²SCAN. Further out, to about 11 Å, the change in the force constants comes from the defect's strain and the pure crystal's third-order constants.", "Each phonon's rate of scattering is the T-matrix's, which holds to all orders for one defect in an endless crystal (after Mingo and others, 2010). It's averaged over the defect's orientations, multiplied by the concentration, and added to the phonon's other rates. A rate that is given for a frequency is a weighted mean over the phonons within about 12% of it, each scaled to it as the fourth power (or within about 20% and as the square, for the pure crystal's). So near a sharp resonance it can be far from the rate at that very frequency. Mass and bonds interfere, so their separate parts don't add up to the whole. A resonance here is a frequency at which one scattering channel's phase shift rises through an odd multiple of π/2, where that channel scatters as strongly as it can. It may be sharp or very broad, and is counted only if the shift goes on by at least 0.1π before it falls back. The shifts are found with the crystal's spectrum smoothed over about 0.2% of its highest frequency, so a resonance that needs a sharper feature of that spectrum, such as a flat band's edge, isn't counted. In 200 tests on coarser grids of frequencies and wavevectors, 96% gave the same result within 3%. In the others the lowest resonance moved by up to 60%, or was found on only one grid.", "The pure crystal was relaxed in each method, at 0 K and with no thermal expansion. HSE06's was relaxed in r²SCAN with the hybrid's change in the forces and stress added, as found in a supercell of 64 atoms.", "Its harmonic force constants come from moving each atom by ±0.02 Å, in r²SCAN in a supercell of 216 atoms. HSE06's and PBEsol's are those, plus the method's own difference from r²SCAN in 64 atoms. Each supercell has one k-point, away from Γ, and a cutoff of 420 eV. The host's Ge has its d shell in the PAW core.", "Its third- and fourth-order constants were fitted to the forces in small, randomly shaken supercells, in r²SCAN and in PBEsol. HSE06 has no fit of its own. It takes r²SCAN's, with the third order multiplied by 1.01, the ratio of the two methods' cubic forces in one shaken supercell.", "The conductivity is the lattice's alone, with three-phonon, four-phonon and natural isotope scattering, and is a mean over directions unless one is named. Relaxation times were summed over a mesh of 29,791 wavevectors, except in the three lowest branches, which our own script summed over 6,000 distinct ones that crowd towards Γ. There the three- and four-phonon rates are interpolated, with the three-phonon ones near Γ calculated on meshes two and four times as fine. For longer waves than were calculated, both are taken to fall as the square of the frequency. What the full solution of the Boltzmann equation adds to the relaxation times' result was taken from a mesh of 9,261 wavevectors, and the tunnelling between branches was added."], "known_error": "This method missed our pass mark against measurements at 300 K. For 11 impurities that give few free carriers, r²SCAN's added thermal resistivity is typically off by a factor of 1.6, either way, where the mark was 1.5. The worst three are off by 2.5 to 3, and the conductivity itself typically by 22%. Of 21 pairs of their samples that differ clearly, 15 are in the right order. A twelfth impurity gave no result. No interstitial is in that check. It's much worse for dopants that give free carriers. For five in Si, 3C-SiC and GaN, the measured added resistivity is typically four times r²SCAN's, and can be far more, probably because the carriers' own scattering is left out. So these values aren't those of a crystal with that many free carriers. The change in the force constants is cut off beyond the nearest atoms, in every method alike. Against r²SCAN's own forces for a frozen sound wave, on ten dopants, that put the bonds' part of the scattering off by about 10% in the middle of the acoustic band, and by a typical factor of 1.5 (2.7 at worst) at the lowest frequencies tested, either way. Against published calculations of 12 defects, r²SCAN's added resistivity is within 40% for nine. For three shallow dopants it's about two to four times smaller than theirs, which we haven't explained."}, "results": {"r²SCAN": {"mean_conductivity_at_300_K_without_free_carriers_W_per_m_K": {"pure": 57.9, "1e17 per cm³": 57.7, "1e18 per cm³": 56.3, "1e19 per cm³": 49.8, "1e20 per cm³": 31.5, "1e21 per cm³": 11.7}, "with_1e20_defects_per_cm3": {"fall_at_300_K_percent": 46, "added_thermal_resistivity_at_300_K_m_K_per_kW": 15, "conductivity_at_300_K_with_part_of_the_scattering_W_per_m_K": {"the change of the bonds alone, as if the guest had no mass": 32.9}, "other_conductivities_W_per_m_K": {"at 200 K": {"pure": 90.7, "with_defects": 42.3}, "at 400 K": {"pure": 42.4, "with_defects": 25.4}, "at 600 K": {"with_defects": 18.3}, "with boundaries that limit free paths to 20 nm, at 300 K": {"pure": 8.64, "with_defects": 6.86}, "with boundaries that limit free paths to 100 nm, at 300 K": {"pure": 19.9, "with_defects": 13.1}, "with boundaries that limit free paths to 1000 nm, at 300 K": {"pure": 37.5, "with_defects": 20.3}}, "below_which_half_of_the_heat_is_carried_by_relaxation_times_at_300_K": {"frequency_THz": {"pure": 1.7}, "free_path_nm": {"pure": 270}}, "mean_scattering_rates_of_phonons_at_300_K_per_ns": {"0.5 THz": {"by_the_defects": 0.08, "in_the_pure_crystal": 0.72}, "1 THz": {"in_the_pure_crystal": 3.2}, "1.5 THz": {"in_the_pure_crystal": 8.7}, "2 THz": {"in_the_pure_crystal": 21}, "3 THz": {"by_the_defects": 49, "in_the_pure_crystal": 58}, "4 THz": {"in_the_pure_crystal": 55}}}, "the_guest's_neighbours": [{"to": "2 Ge"}, {"to": "1 Ge"}, {"to": "1 Ge"}, {"to": "2 Ge"}, {"to": "1 Ge"}, {"to": "2 Ge"}, {"to": "1 Ge"}], "principal_stiffnesses_against_moving_that_atom_alone_eV_per_Å2": {"Fe": [2.4, 2.6, 5.9]}}, "PBEsol": {"no_result": "Relaxed in PBEsol with one k-point, it left r²SCAN's structure, so it was relaxed again with 4 symmetric ones. Relaxed in PBEsol, in the small supercell with 4 symmetric k-points, its highest filled level lies only 0.09 eV below the lowest empty one of that spin. Its vibrations would then mix those levels, which force constants don't describe."}}, "structure": {"host": {"cell_in_Å": {"r²SCAN": {"a": 5.68}, "HSE06": {"a": 5.675}, "PBEsol": {"a": 5.701}}, "sites_in_r²SCAN": [["Ge", "8a", 0.125, 0.125, 0.125]], "origin_choice": 2, "starting_structure": "a measured one from the Crystallography Open Database"}, "the_guest's_place_in_r²SCAN_as_fractions_of_the_cell": [0.88, 0.368, 0.884], "nearby_atoms_in_r²SCAN_in_Å_from_the_guest_with_x_along_a_and_y_in_the_plane_of_a_and_b": [["Fe", 0.0, 0.0, 0.0], ["Ge", -1.49, 1.49, 1.36], ["Ge", -1.49, -1.37, -1.51], ["Ge", 1.38, 1.49, -1.5], ["Ge", 1.48, -1.47, 1.47], ["Ge", -0.01, 0.02, 2.8], ["Ge", -0.01, -2.8, -0.02], ["Ge", 2.81, 0.02, -0.02], ["Ge", -0.04, 2.94, -0.06], ["Ge", -2.94, 0.04, -0.06], ["Ge", -0.04, 0.05, -2.95]]}, "notes": {"on all the methods": ["These values are for this defect alone, spread at random, with no clusters or precipitates. The higher concentrations may be far more than the crystal can dissolve.", "A charged defect comes with free carriers or with other defects that balance its charge, and their own scattering is left out, as is any heat that carriers conduct. For a shallow dopant, the free carriers can scatter more than the dopant does.", "Scattering by the defect's spin, or by its hopping between equivalent distortions, is left out.", "Spin–orbit coupling is left out.", "In r²SCAN, the added resistivity at 1e20 per cm³ changes by 2.2% without the finest mesh of wavevectors, by relaxation times.", "The pure crystal's band gap closes, or nearly so, at Γ in PBEsol. The supercells' k-points avoid Γ, and have a gap.", "The pure crystal's own force constants and scattering rates were calculated once beforehand, in 178 core-hours, which the runs below leave out.", "VASP prints its BRMIX warning once in a charged cell's first, rough run, since that starts from neutral atoms' density. That one is harmless."], "on r²SCAN": ["The guest is held so loosely that it would move by 0.22 Å (root mean square) along its softest direction at 300 K, against 0.08 Å in the pure crystal. Harmonic force constants describe that poorly, so these values are rough."]}, "run_times": ["r²SCAN relaxation in VASP, 4 runs (65 to 217 atoms): 1,597 to 4,193 s each on 32 vCPUs (AMD EPYC).", "r²SCAN relaxation in VASP (65 atoms): 190 s on 16 vCPUs (AMD EPYC).", "r²SCAN force constants in VASP, 3 runs (65 atoms): 825 to 3,552 s each on 16 vCPUs (AMD EPYC).", "the change in the force constants, and the supercell's stability, 8 runs: 1 to 2 s each on 4 vCPUs (AMD EPYC, Intel Xeon).", "r²SCAN force constants in VASP, 8 runs (217 atoms): 3,807 to 7,491 s each on 32 vCPUs (AMD EPYC, Intel Xeon).", "the T-matrix, and the Boltzmann equation in phono3py, 2 runs: 269 to 399 s each on 16 vCPUs (AMD EPYC, Intel Xeon).", "the scattering's phase shifts, for any resonances, 2 runs: 83 to 96 s each on 16 vCPUs (AMD EPYC).", "HSE06 relaxation in VASP, 4 runs (65 atoms): 2,899 to 5,808 s each on 16 vCPUs (AMD EPYC, Intel Xeon).", "HSE06 single point, with the orbitals' phases, in VASP (65 atoms): 2,939 s on 16 vCPUs (Intel Xeon).", "HSE06 force constants in VASP, 11 runs (65 atoms): 6,797 to 14,941 s each on 16 vCPUs (AMD EPYC, Intel Xeon).", "PBEsol relaxation in VASP, 4 runs (65 atoms): 336 to 863 s each on 16 vCPUs (AMD EPYC, Intel Xeon).", "PBEsol force constants in VASP, 3 runs (65 atoms): 654 to 2,065 s each on 16 vCPUs (AMD EPYC).", "PBEsol relaxation in VASP, 2 runs (65 atoms): 446 to 528 s each on 32 vCPUs (AMD EPYC, Intel Xeon)."]}